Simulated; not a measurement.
{"formula": "C14H18I2N2P2", "space_group": "P2_1", "property": "spin–orbit splittings at the band edges", "method": {"name": "r²SCAN with spin–orbit coupling", "program": "dft", "known_error": "In our tests on 11 semiconductors with no atom heavier than tellurium, r²SCAN's split-off energies were typically 5% under the measured ones (in Carrier and Wei, arXiv:cond-mat/0403409), while its gaps are usually too narrow, and its spin splittings have had only one test against measurement (Sakano et al., arXiv:1205.3005)."}, "notes": ["The bands, and so the gap, were made self-consistent with spin–orbit coupling, with no atom moved.", "Coordinates of k are in the reciprocal axes of the conventional cell.", "The remaining notes are on the crystal's structure and ground state.", "In a crystal of molecules, the gap in r²SCAN+rVV10 was typically 35 to 45% narrower than by G₀W₀ in our tests.", "With spin–orbit coupling a gap in r²SCAN+rVV10 is usually too narrow, so it needn't be nearer the real one than the gap without."], "values": {"r²SCAN_gap_without_the_coupling_eV": 2.18, "r²SCAN_gap_with_the_coupling_eV": 2.05, "valence_top_at": "zone-boundary point k = (0, 0.5, 0.5)", "conduction_bottom_at": "near k = (0.33, 0, −0.58)", "valence_spin_splitting_meV": 0, "valence_spin_splitting_coefficient_α_eV_Å": 0.09, "conduction_spin_splitting_meV": 14, "conduction_spin_splitting_coefficient_α_eV_Å": 0.07}, "structure": {"cell": {"a": 7.321, "b": 8.836, "c": 13.45, "beta": 100.32}, "sites": [["C", "2a", 0.0116, 0, 0.1881], ["C", "2a", 0.022, 0.1479, 0.157], ["C", "2a", 0.0243, 0.4837, 0.535], ["C", "2a", 0.089, 0.6949, 0.9341], ["C", "2a", 0.11, 0.395, 0.8692], ["C", "2a", 0.1247, 0.2445, 0.8332], ["C", "2a", 0.2292, 0.1461, 0.4372], ["C", "2a", 0.2035, 0.594, 0.9932], ["C", "2a", 0.2184, 0.4418, 0.9627], ["C", "2a", 0.2402, 0.1427, 0.8921], ["C", "2a", 0.3355, 0.3345, 0.0204], ["C", "2a", 0.3431, 0.1885, 0.9859], ["C", "2a", 0.4251, 0.9188, 0.1989], ["C", "2a", 0.5022, 0.8972, 0.3824], ["H", "2a", 0.0361, 0.9703, 0.5449], ["H", "2a", 0.0808, 0.8114, 0.9581], ["H", "2a", 0.1028, 0.3825, 0.5611], ["H", "2a", 0.1155, 0.2278, 0.2015], ["H", "2a", 0.1343, 0.2426, 0.4252], ["H", "2a", 0.1179, 0.5815, 0.5449], ["H", "2a", 0.2556, 0.0287, 0.8645], ["H", "2a", 0.2912, 0.1377, 0.5172], ["H", "2a", 0.2852, 0.6298, 0.0646], ["H", "2a", 0.3385, 0.1633, 0.3932], ["H", "2a", 0.3119, 0.9365, 0.1355], ["H", "2a", 0.4182, 0.3674, 0.0926], ["H", "2a", 0.4334, 0.1075, 0.0308], ["H", "2a", 0.4428, 0.8772, 0.45], ["H", "2a", 0.4062, 0.4957, 0.6054], ["H", "2a", 0.4182, 0.2976, 0.6324], ["H", "2a", 0.4887, 0.8084, 0.1908], ["H", "2a", 0.4713, 0.5079, 0.8016], ["P", "2a", 0.0179, 0.2044, 0.7028], ["P", "2a", 0.1375, 0.9214, 0.3023], ["N", "2a", 0.1259, 0.0064, 0.4086], ["N", "2a", 0.3577, 0.9262, 0.2944], ["I", "2a", 0.2641, 0.5364, 0.2948], ["I", "2a", 0.3535, 0.8275, 0.6937]], "relaxed_in": "r²SCAN+rVV10", "starting_structure": "a measured one from the Crystallography Open Database"}, "ground_state": {"method": "r²SCAN+rVV10", "program": "dft", "energy_above_hull_meV_per_atom": 170, "magnetic_order": "none"}, "notes_on_the_results": {"notes": ["Without the coupling, neither edge is a threefold level that lies clear of the other bands, so no split-off energy is given.", "Spins at the valence edge: the band's two branches lie within 1 meV of each other. Near the zone-boundary point k = (0, 0.5, 0.5) they part by 2αk, with a linear coefficient α of 0.09 eV Å along [0 1 0] and next to nothing across it. The spins keep mostly to one axis, along [0 1 0]. Their component along it makes up 100% of their squared length, with each direction of k weighted by its splitting squared. Rashba's pattern makes up 0% of the spins' squared length, with the same weights.", "Spins at the conduction edge: the band's two branches lie 14 meV apart. The edge lies 0.157 Å⁻¹ from the zone-boundary point k = (0.5, 0, −0.5), where time reversal makes them meet, and 8.9 meV lower than the band there. Near that point they part by 2αk, with a linear coefficient α of 0.07 eV Å roughly along [1 0 0] and next to nothing across it. The spins keep mostly to one axis, along [1 0 3]. Their component along it makes up 99% of their squared length, with each direction of k weighted by its splitting squared. Rashba's pattern makes up 43% of the spins' squared length, with the same weights.", "The remaining notes are on the crystal's structure and ground state.", "Its volume ends 7% smaller than in the measured structure from which it began. The calculation leaves out thermal and zero-point expansion."]}, "run_times": {"this_property": ["r²SCAN single point, 2 runs (76 atoms): 15 s (12 k-points) and 61 s (48 k-points) on 16 vCPUs (Intel Xeon).", "r²SCAN single point with band energies, 3 runs (76 atoms, 12 k-points): from 47 s (bands at 66 k-points) to 1.7 min (bands at 81 k-points) on 16 vCPUs, summing to 3.4 min.", "r²SCAN+SOC single point with band energies (76 atoms, 12 k-points, with a search for the band edges over many further k-points): 7.2 min on 16 vCPUs (Intel Xeon).", "Together these used 3.2 vCPU-hours."]}}